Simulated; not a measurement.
{"formula": "Rb2LiGa3F12", "space_group": "R-3m", "property": "electric field gradients and quadrupole couplings", "method": {"name": "r²SCAN", "program": "dft", "known_error": "In our tests on 74 crystals, 83 quadrupole couplings of various elements lay typically 10% from the measured ones, and within 25% four times in five, though small ones can be far off."}, "notes": ["The gradients are for atoms at rest. Vzz is the tensor's principal value of largest size. A coupling is the size of eQVzz/h, for the isotope's tabulated quadrupole moment Q (Stone, IAEA, INDC(NDS)-0833, 2021). A site's number counts its element's sites in the structure's order.", "The remaining notes are on the crystal's structure and ground state.", "The gap of a halide in r²SCAN is typically 25 to 35% too narrow, by our tests."], "caution": "The crystal's structure or ground state is in some doubt; see the notes after the results.", "values": {"sites": {"Rb": {"Vzz_1e21_V_per_m2": 0.85, "asymmetry": 0.0, "isotope": "87Rb", "quadrupole_coupling_size_MHz": 2.74, "highest_NQR_line_MHz": 1.37}, "Li": {"Vzz_1e21_V_per_m2": 0.028, "asymmetry": 0.0, "isotope": "7Li", "quadrupole_coupling_size_MHz": 0.027, "highest_NQR_line_MHz": 0.013}, "Ga": {"Vzz_1e21_V_per_m2": -9.27, "asymmetry": 0.09, "Vzz_axis": "towards a neighbouring F", "isotope": "69Ga", "quadrupole_coupling_size_MHz": 38.3, "highest_NQR_line_MHz": 19.2}, "F1": {"Vzz_1e21_V_per_m2": 10.7, "asymmetry": 0.42}, "F2": {"Vzz_1e21_V_per_m2": 10.3, "asymmetry": 0.16}}}, "structure": {"cell": {"a": 7.212, "c": 17.223}, "sites": [["Rb", "6c", 0, 0, 0.3657], ["Li", "3a", 0, 0, 0], ["Ga", "9d", 0.5, 0, 0.5], ["F", "18h", 0.1292, 0.8708, 0.1877], ["F", "18h", 0.1355, 0.8645, 0.9366]], "relaxed_in": "r²SCAN", "starting_structure": "a calculated one from the Alexandria database"}, "ground_state": {"method": "r²SCAN", "program": "dft", "energy_above_hull_meV_per_atom": 8, "magnetic_order": "none"}, "notes_on_the_results": {"notes": ["Among the atoms of Ga, Vzz lies along 3 different directions.", "By Löwdin's projections, Ga's p orbital along the axis of Vzz holds 0.38 electrons, and the two across it 0.37 each on average. These counts move charge from anions to cations, so they compare only between sites with like neighbours, and to about 0.03 electron. In our tests an imbalance of under 0.2 electron followed the gradient poorly.", "The remaining notes are on the crystal's structure and ground state.", "The crystal lies 8 meV per atom above another structure of this formula, one built by analogy with a form of Rb₂LiMn₃F₁₂, in space group P-1."]}, "run_times": {"this_property": ["r²SCAN single point with electric field gradients (18 atoms, 175 k-points): 23 s on 4 vCPUs (Intel Xeon).", "r²SCAN single point (18 atoms, 175 k-points): 31 s on 4 vCPUs (Intel Xeon).", "Together these used 3.6 vCPU-minutes."]}}